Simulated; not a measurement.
{"material": "amorphous AlN", "defect": "interstitial Ag", "method": "These results are calculated by density functional theory, in the hybrid HSE06 unless a key names another functional. The film is modelled by 6 periodic cells, with no surface, which were chosen from 12 for a low energy and a wide gap. First the learned potential PET-MAD-S 1.6 quenched them from the melt at about 100 K/ps, with springs to keep hot anions from pairing. r²SCAN then aged each by keeping whichever of over 100 local disturbances lowered it, and r²SCAN+rVV10 relaxed it to zero stress. Plain r²SCAN then relaxed its atoms once more. Each site is a random hollow of a cell. The film only relaxes about the defect, and isn't melted or annealed with it, so an impurity that was there during growth may be bonded otherwise. The search can move the defect by a bond or more, and to another place at each charge. Our plane-wave PAW DFT code relaxed each charge at fixed volume and spin, first in r²SCAN (500 eV) from distorted starts and from the neighbouring charges' structures, and then in HSE06 (450 eV) from the best of those, and at some sites also from the bond that two holes make in the cell with nothing added, at the k-point (¼, ¼, ¼), with Γ too for the band edges. Spin–orbit coupling and zero-point motion are left out. Charged cells have Kumagai and Oba's correction, and vertical levels that of Gake et al., both in our own code, with the film's dielectric constants from perturbation theory in r²SCAN, at Γ in one to three of its cells. A carrier that is trapped away from the defect gets a point charge of its own, even in a neutral cell. Where such a neutral has one pair and no spin, the defect's point charge is shifted by the dipole of the ions' moves. With a distant carrier the correction is rough, and can be off by more than the error stated below.", "known_error": "In our tests, mostly on vacancies, H and main-group guests in oxides and nitrides, a site's thermodynamic level in HSE06 moved by 0.05 eV in VASP at the same structures (root mean square), by 0.2 in a cell four times as large, and by 0.2 with 60% more starts, which moved a mean of six sites by 0.1. Most hardly moved, and a few by 1 eV or more. Those starts moved HSE06's vertical levels by 0.4 eV, and formation energies in both HSE06 and r²SCAN by 0.2, apart from two sites in Si₃N₄. Where we compared them, HSE06's gaps of such cells lay from about 1.5 eV under measured ones (SiO₂ and AlN) to about 1 over (Nb₂O₅), so whether a level near an edge is in a real film's gap isn't settled.", "check_against_measurements": "We found no measured level of an identified defect in an amorphous nitride. In HSE06, eleven vertical levels in amorphous oxides were 0.9 eV from measured absorption, photoemission and detrapping energies (root mean square), which misses our bar of 0.6, though an absorption also has the attraction that these leave out. The error in a change was 1.2 eV, against 2.1 for predicting none. HSE06's thermodynamic levels in two silicate glasses failed against redox potentials in melts: under 80% of pairs were in order, and changes were worse than predicting none. A melt compensates each charge and these cells don't, and the errors follow the defect's charge, by about 1 eV for each unit.", "definitions": "A level is the Fermi level at which two relaxed charges are equal in energy, whatever barrier lies between them. A vertical level keeps the atoms of its first charge, and has no attraction between electron and hole. Each method's edges are its own highest filled and lowest empty levels of the same cell with nothing added. They can be tail states, and they and the film's own traps can lie on the miscoordinated atoms that a fast quench leaves. U is the level at which a charge gains an electron less that at which it loses one. It is given only at sites where every carrier is on or beside the defect, and the spin on the Ag changes in both steps with no bond between anions made or broken, so its mean needn't be the difference of the mean levels. A carrier counts as spread if under about half of it lies in a sphere of 15 atoms' volume. So small a cell can't hold a shallow, hydrogen-like state. A state with no unpaired electron is spin-restricted. Some vertical levels' final states were also tried with two unpaired electrons, of parallel or opposed spins, and the lowest that is on or beside the defect counts. Each method has its own state of each charge, which is the lowest that it found before any correction, except that one with a spread carrier has to be 0.7 eV lower to count, and one with a carrier trapped elsewhere 0.5 eV. Charges that weren't tried can be lower, as the film itself can trap further carriers. A bond is any contact within 0.45 Å of the covalent radii's sum that no third atom bridges at over 80°. But two cations, or two anions, that have two N or O neighbours in common count as bonded only if they share a filled orbital near the gap. Formation energies have the Fermi level at the method's own valence edge, and exchange atoms with fcc Ag. They leave out what the glass itself gained, where undoing the defect shows a gain. If the Ag held all the change, its formal valence would be the charge. An atom's spin or share is that in its Voronoi cell. Where a state lists contacts between the film's cations, two that have an N or O neighbour in common appear only if they share a filled orbital near the gap. A real bond can be missing from that list.", "charges_tried": ["+3", "+2", "+1", "0", "−1"], "site": "6 of 6", "place_angstrom": [1.66, 9.61, 1.83], "the_host_cells_atoms_by_number_of_bonds_in_r2scan": {"Al": {"4": 51, "5": 3}, "N": {"3": 1, "4": 49, "5": 4}}, "structure_before_relaxing_made_from_the_r2scan_host": {"lattice_angstrom": [[10.345, -0.01, -0.03], [-0.01, 10.449, 0.136], [-0.03, 0.136, 10.866]], "positions_angstrom": {"Al1": [2.64, 5.75, 8.43], "Al2": [3.62, 6.28, 2.15], "Al3": [2.04, 7.48, 6.22], "Al4": [5.3, 8.12, 1.53], "Al5": [7.94, 7.96, 10.66], "Al6": [5.84, 3.14, 5.08], "Al7": [6.92, 2.48, 2.46], "Al8": [7.65, 4.36, 9.12], "Al9": [6.53, 1.86, 7.75], "Al10": [9.34, 6.82, 5.36], "Al11": [10.36, 9.59, 3.05], "Al12": [4.44, 0.67, 1.73], "Al13": [5.62, 0.11, 3.79], "Al14": [2.45, 4.37, 10.92], "Al15": [2.85, 9.92, 7.93], "Al16": [1.67, 7.42, 3.79], "Al17": [7.8, 7.5, 7.73], "Al18": [8.33, 1.03, 4.96], "Al19": [0.64, 2.03, 5.98], "Al20": [1.8, 2.66, 8.92], "Al21": [5.23, 5.73, 10.55], "Al22": [6.14, 2.59, 10.86], "Al23": [9.36, 6.73, 2.47], "Al24": [0.4, 8.05, 8.86], "Al25": [0.54, 1.56, 3.34], "Al26": [3.15, 2.39, 3.88], "Al27": [5.68, 9.65, 6.61], "Al28": [4.69, 4.04, 8.49], "Al29": [10.06, 10.11, 10.99], "Al30": [8.53, 9.84, 7.49], "Al31": [0.27, 9.4, 5.95], "Al32": [2.78, 9.32, 10.89], "Al33": [9.11, 4.09, 4.35], "Al34": [3.48, 5.15, 5.01], "Al35": [10.17, 5.59, 10.41], "Al36": [7.68, 0.61, 10.3], "Al37": [5.56, 6.44, 7.21], "Al38": [9.65, 2.34, 0.02], "Al39": [3.6, 1.76, 6.74], "Al40": [4.8, 7.65, 4.52], "Al41": [7.97, 4.5, 6.61], "Al42": [4.19, 0.7, 9.64], "Al43": [6.62, 5.7, 3.8], "Al44": [1.18, 4.6, 2.5], "Al45": [5.08, 8.02, 9.23], "Al46": [2.92, 10.09, 4.82], "Al47": [0.63, 4.9, 7.14], "Al48": [1.4, 7.38, 0.96], "Al49": [4.95, 3.97, 2.18], "Al50": [7.71, 8.61, 4.57], "Al51": [1.81, 1.55, 1.06], "Al52": [8.36, 4.76, 1.29], "Al53": [7.67, 10.29, 2.05], "Al54": [9.46, 1.95, 8.0], "N55": [5.98, 4.13, 9.87], "N56": [0.46, 7.91, 2.46], "N57": [3.27, 7.87, 1.24], "N58": [9.7, 2.33, 4.52], "N59": [6.03, 7.5, 10.78], "N60": [3.22, 0.49, 0.4], "N61": [3.07, 8.22, 4.76], "N62": [5.84, 9.87, 2.08], "N63": [0.7, 6.13, 8.79], "N64": [7.28, 4.28, 4.94], "N65": [0.55, 7.65, 5.19], "N66": [1.05, 10.38, 4.45], "N67": [7.84, 1.72, 0.98], "N68": [8.13, 6.94, 3.87], "N69": [2.37, 2.3, 5.52], "N70": [3.87, 0.68, 3.49], "N71": [0.99, 8.83, 10.5], "N72": [4.44, 6.21, 8.76], "N73": [2.98, 4.07, 9.14], "N74": [9.6, 5.1, 5.93], "N75": [1.31, 5.5, 0.75], "N76": [8.6, 8.37, 6.25], "N77": [0.31, 0.53, 1.61], "N78": [4.03, 4.94, 0.94], "N79": [1.45, 8.81, 7.45], "N80": [6.04, 1.22, 9.56], "N81": [8.82, 8.44, 8.93], "N82": [5.07, 6.1, 5.5], "N83": [7.96, 3.04, 7.82], "N84": [8.89, 6.48, 0.65], "N85": [5.23, 2.29, 1.53], "N86": [1.81, 2.74, 2.59], "N87": [3.94, 10.38, 6.47], "N88": [1.17, 2.86, 10.68], "N89": [6.04, 8.19, 7.69], "N90": [8.58, 10.01, 3.69], "N91": [6.69, 1.64, 4.13], "N92": [2.9, 1.29, 8.42], "N93": [3.86, 9.33, 9.39], "N94": [2.34, 5.64, 6.58], "N95": [5.27, 6.83, 2.89], "N96": [7.3, 5.74, 7.82], "N97": [5.13, 2.9, 6.97], "N98": [8.31, 9.46, 0.56], "N99": [9.69, 4.82, 2.73], "N100": [4.41, 3.75, 4.01], "N101": [9.81, 0.56, 6.61], "N102": [7.1, 0.41, 6.77], "N103": [9.38, 1.06, 9.64], "N104": [6.82, 4.38, 2.23], "N105": [5.96, 9.05, 4.88], "N106": [8.92, 4.17, 10.49], "N107": [0.53, 3.06, 7.61], "N108": [2.39, 5.72, 3.46], "Ag109": [1.66, 9.61, 1.83]}}, "gap_in_hse06_ev": 3.47, "gap_in_r2scan_ev": 2.75, "levels": [{"charges": "+3/+2", "above_valence_edge_in_hse06_ev": 0.01, "below_conduction_edge_in_hse06_ev": 3.46, "above_valence_edge_in_r2scan_ev": -0.77, "notes_on_hse06": ["Here neither charge is the lowest anywhere in the gap.", "Here a carrier lies mainly on the film's atoms beyond the defect's first neighbours at charge +3, in a trap that the film has anyway or that the defect made."]}, {"charges": "+2/+1", "above_valence_edge_in_hse06_ev": -0.2, "below_conduction_edge_in_hse06_ev": 3.67, "above_valence_edge_in_r2scan_ev": -0.51, "notes_on_hse06": ["Here it lies below the valence edge, so charge +2 is at best metastable."]}, {"charges": "+1/0", "above_valence_edge_in_hse06_ev": 3.21, "below_conduction_edge_in_hse06_ev": 0.26, "above_valence_edge_in_r2scan_ev": 2.58, "notes_on_hse06": ["Here a carrier lies mainly on the film's atoms beyond the defect's first neighbours at charge 0, in a trap that the film has anyway or that the defect made."]}, {"charges": "0/−1", "above_valence_edge_in_hse06_ev": 2.51, "below_conduction_edge_in_hse06_ev": 0.95, "above_valence_edge_in_r2scan_ev": 2.05, "notes_on_hse06": ["Here a carrier lies mainly on the film's atoms beyond the defect's first neighbours at charge 0 and −1, in a trap that the film has anyway or that the defect made."]}, {"charges": "+3/+1", "above_valence_edge_in_hse06_ev": -0.1, "below_conduction_edge_in_hse06_ev": 3.57, "above_valence_edge_in_r2scan_ev": -0.64, "notes_on_hse06": ["Here it lies below the valence edge, so charge +3 is at best metastable.", "Here a carrier lies mainly on the film's atoms beyond the defect's first neighbours at charge +3, in a trap that the film has anyway or that the defect made."]}, {"charges": "+1/−1", "above_valence_edge_in_hse06_ev": 2.86, "below_conduction_edge_in_hse06_ev": 0.61, "above_valence_edge_in_r2scan_ev": 2.31, "notes_on_hse06": ["Here a carrier lies mainly on the film's atoms beyond the defect's first neighbours at charge −1, in a trap that the film has anyway or that the defect made."]}], "vertical_levels": [{"from_charge": "+2", "to_charge": "+3", "above_valence_edge_in_hse06_ev": -1.02, "below_conduction_edge_in_hse06_ev": 4.49, "notes_on_hse06": ["Here it lies within the valence band."]}, {"from_charge": "+2", "to_charge": "+1", "above_valence_edge_in_hse06_ev": 0.66, "below_conduction_edge_in_hse06_ev": 2.81}], "states_in_hse06": [{"charge": "+3", "unpaired_electrons": 2, "carriers": "some trapped elsewhere in the film", "formation_energy_in_r2scan_ev": 2.62, "correction_included_in_hse06_ev": 2.48, "bonds_of_the_added_Ag": "N at 2.24, N at 2.34, Al at 2.52, N at 2.58, Al at 2.68, Al at 2.72 Å", "atoms_with_most_spin": [{"atom": "N82", "spin": 0.76, "from_the_added_atom_angstrom": 5.1, "bonds": "Al at 1.84, Al at 1.89, Al at 1.91 Å"}, {"atom": "N69", "spin": 0.74, "from_the_added_atom_angstrom": 4.4, "bonds": "Al at 1.87, Al at 1.89, Al at 1.89 Å"}, {"atom": "N66", "spin": 0.11, "from_the_added_atom_angstrom": 2.7, "bonds": "Al at 1.97, Al at 1.99, Al at 1.99, Al at 2.03 Å"}], "other_minima": [{"uncorrected_energy_over_this_in_hse06_ev": 0.22, "unpaired_electrons": 0}, {"uncorrected_energy_over_this_in_hse06_ev": 0.61, "unpaired_electrons": 0, "carriers": "on or beside the defect"}, {"uncorrected_energy_over_this_in_hse06_ev": 0.7, "unpaired_electrons": 0, "carriers": "on or beside the defect"}], "unpaired_electrons_tried_in_either_method": [0, 2], "starts": {"HSE06": 4, "r²SCAN": 27}, "largest_force_ev_per_angstrom": 0.033, "relaxed_positions_of_atoms_that_moved_over_0.15_angstrom": {"Al43": [6.78, 5.71, 3.56], "Al46": [2.96, 10.08, 4.98], "N64": [7.18, 4.42, 4.92], "N82": [4.86, 6.15, 5.66], "Ag109": [2.63, 9.46, 2.55]}}, {"charge": "+2", "unpaired_electrons": 1, "carriers": "on or beside the defect", "formation_energy_in_r2scan_ev": 1.85, "correction_included_in_hse06_ev": 1.27, "bonds_of_the_added_Ag": "N at 2.14, N at 2.38, N at 2.40, N at 2.42, Al at 2.54, Al at 2.71, Al at 2.76 Å", "atoms_with_most_spin": [{"atom": "N57", "spin": 0.27, "from_the_added_atom_angstrom": 2.1, "bonds": "Al at 1.82, Al at 1.86, Al at 1.94, Ag at 2.14 Å"}, {"atom": "Ag109", "spin": 0.23}, {"atom": "N66", "spin": 0.15, "from_the_added_atom_angstrom": 2.4, "bonds": "Al at 1.89, Al at 1.98, Al at 2.02, Al at 2.08, Ag at 2.42 Å"}, {"atom": "N61", "spin": 0.15, "from_the_added_atom_angstrom": 2.4, "bonds": "Al at 1.88, Al at 1.95, Al at 2.01, Al at 2.08, Ag at 2.38 Å"}], "other_minima": [{"uncorrected_energy_over_this_in_hse06_ev": -0.36, "unpaired_electrons": 1, "carriers": "some trapped elsewhere in the film"}], "unpaired_electrons_tried_in_either_method": [1], "starts": {"HSE06": 3, "r²SCAN": 26}, "largest_force_ev_per_angstrom": 0.036, "relaxed_positions_of_atoms_that_moved_over_0.15_angstrom": {"Al11": [10.2, 9.6, 2.97], "Al14": [2.62, 4.43, 10.94], "Al23": [9.24, 6.72, 2.67], "Al32": [2.67, 9.19, 10.87], "Al35": [10.56, 4.85, 10.19], "Al38": [9.52, 2.22, 0.11], "Al46": [2.89, 10.36, 5.04], "Al48": [0.5, 7.14, 0.78], "N57": [3.48, 8.03, 1.3], "N63": [0.76, 5.98, 8.74], "N66": [1.02, 10.33, 4.3], "N68": [8.06, 6.93, 4.02], "N69": [2.4, 1.9, 5.46], "N71": [0.89, 8.72, 10.5], "N77": [0.21, 0.62, 1.5], "N84": [8.95, 6.6, 0.8], "N88": [1.07, 2.99, 10.6], "Ag109": [2.54, 9.37, 2.68]}}, {"charge": "+1", "unpaired_electrons": 0, "carriers": "on or beside the defect", "lowest_of_the_charges_tried_at_fermi_levels": "below 2.86 eV", "formation_energy_in_r2scan_ev": 1.34, "correction_included_in_hse06_ev": 0.49, "bonds_of_the_added_Ag": "N at 2.21, N at 2.31, N at 2.44, Al at 2.60, Al at 2.65, Al at 2.84 Å", "unpaired_electrons_tried_in_either_method": [0, 2], "starts": {"HSE06": 1, "r²SCAN": 15}, "largest_force_ev_per_angstrom": 0.014, "relaxed_positions_of_atoms_that_moved_over_0.15_angstrom": {"Al46": [2.86, 10.32, 5.04], "N69": [2.39, 1.95, 5.49], "Ag109": [2.74, 9.36, 2.66]}}, {"charge": "0", "unpaired_electrons": 1, "carriers": "some trapped elsewhere in the film", "formation_energy_in_r2scan_ev": 3.92, "correction_included_in_hse06_ev": 0.1, "bonds_of_the_added_Ag": "N at 2.21, N at 2.30, N at 2.46, Al at 2.62, Al at 2.67, Al at 2.84 Å", "shortest_new_or_shortened_unbridged_contacts_between_the_films_cations": ["Al30–Al36 at 2.72 Å"], "atoms_with_most_spin": [{"atom": "Al36", "spin": 0.31, "from_the_added_atom_angstrom": 6.3, "bonds": "N at 1.89, N at 1.91, N at 1.94, Al at 2.72 Å"}, {"atom": "Al30", "spin": 0.2, "from_the_added_atom_angstrom": 6.8, "bonds": "N at 1.88, N at 1.89, N at 1.97, N at 2.19, Al at 2.72 Å"}, {"atom": "N102", "spin": 0.1, "from_the_added_atom_angstrom": 6.1, "bonds": "Al at 1.85, Al at 1.88, Al at 1.89, Al at 2.06 Å"}], "unpaired_electrons_tried_in_either_method": [1], "starts": {"HSE06": 2, "r²SCAN": 12}, "largest_force_ev_per_angstrom": 0.026, "relaxed_positions_of_atoms_that_moved_over_0.15_angstrom": {"Al36": [7.74, 0.35, 9.86], "Al46": [2.85, 10.32, 5.04], "Al53": [7.69, 10.42, 1.92], "N67": [7.93, 1.83, 1.06], "N69": [2.38, 1.94, 5.49], "N81": [8.87, 8.29, 8.95], "N102": [7.09, 0.48, 6.56], "Ag109": [2.72, 9.39, 2.65]}}, {"charge": "−1", "unpaired_electrons": 0, "carriers": "some trapped elsewhere in the film", "lowest_of_the_charges_tried_at_fermi_levels": "above 2.86 eV", "formation_energy_in_r2scan_ev": 5.97, "correction_included_in_hse06_ev": 0.02, "bonds_of_the_added_Ag": "N at 2.21, N at 2.29, N at 2.50, Al at 2.64, Al at 2.68, Al at 2.82 Å", "shortest_new_or_shortened_unbridged_contacts_between_the_films_cations": ["Al30–Al36 at 2.52 Å"], "trapped_pairs": [{"what": "a pair of electrons", "mainly_on": [{"atom": "Al36", "share": 0.23, "from_the_added_atom_angstrom": 6.4, "bonds": "N at 1.89, N at 1.95, N at 2.01, Al at 2.52 Å"}, {"atom": "Al30", "share": 0.23, "from_the_added_atom_angstrom": 6.7, "bonds": "N at 1.84, N at 1.86, N at 1.92, Al at 2.52 Å"}]}], "unpaired_electrons_tried_in_either_method": [0], "starts": {"HSE06": 2, "r²SCAN": 15}, "largest_force_ev_per_angstrom": 0.011, "relaxed_positions_of_atoms_that_moved_over_0.15_angstrom": {"Al5": [7.95, 7.84, 10.8], "Al10": [9.29, 6.8, 5.52], "Al14": [2.34, 4.48, 10.84], "Al17": [7.87, 7.5, 7.91], "Al18": [8.21, 1.07, 4.86], "Al22": [6.34, 2.5, 10.82], "Al23": [9.32, 6.68, 2.67], "Al24": [0.49, 7.92, 8.9], "Al30": [8.33, 10.04, 7.4], "Al31": [0.19, 9.37, 6.08], "Al35": [9.95, 5.87, 10.33], "Al36": [7.8, 0.18, 9.65], "Al46": [2.84, 10.32, 5.04], "Al53": [7.69, 10.43, 1.86], "N63": [0.93, 6.06, 8.76], "N67": [7.96, 1.88, 1.08], "N68": [8.1, 6.93, 4.06], "N69": [2.38, 1.94, 5.48], "N76": [8.64, 8.43, 6.39], "N81": [9.05, 7.43, 9.3], "N84": [8.75, 6.49, 0.97], "N102": [7.02, 0.57, 6.44], "N103": [9.5, 1.16, 9.72], "Ag109": [2.69, 9.42, 2.65]}}]}